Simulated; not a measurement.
{"formula": "SnTe", "space_group": "Fm-3m", "property": "phonon spectrum", "method": {"name": "harmonic phonons by finite displacements in r²SCAN+rVV10", "program": "Our DFT code for the forces and phonopy 4.13 for the interpolation, with our own scripts for the force constants and sums", "known_error": "In our tests of r²SCAN, 11 of 136 crystals with a measured structure had an imaginary mode, and in 7 crystals whose lowest mode was at 20i to 73i cm⁻¹, VASP's lay within 9 cm⁻¹ of it."}, "notes": ["The force constants are from frozen waves at 8 distinct wavevectors, on a superlattice that is at least 17 Å across.", "The electrons are smeared by 0.15 eV, which weakens any anomaly that comes from the Fermi surface.", "The zone's boundary is listed only where a wave doubles the cell.", "The dispersion's lines are in the reciprocal axes of the conventional cell, and run from Γ up to the wave that doubles the primitive cell. A point with * is interpolated, which is least sure for the lowest branches, and can make a real mode imaginary.", "A negative frequency is an imaginary one.", "The values leave out spin–orbit coupling.", "The remaining notes are on the crystal's structure and ground state.", "The ground state's two gaps alone don't show whether spin–orbit coupling has inverted the bands."], "caution": "Some of these results are doubtful; see the notes after them.", "structure": {"cell": {"a": 6.328}, "sites": [["Sn", "4a", 0, 0, 0], ["Te", "4b", 0.5, 0.5, 0.5]], "relaxed_in": "r²SCAN+rVV10", "starting_structure": "a measured one from the Crystallography Open Database"}, "values": {"has_imaginary_modes": null, "highest_frequency_cm-1": 144, "optical_frequencies_at_gamma_cm-1": null, "frequencies_at_zone_boundary_cm-1": null, "dispersion_cm-1": null, "density_of_states": null, "mean_frequency_cm-1": null, "zero_point_energy_meV_per_atom": null, "vibrational_entropy_J_per_K_mol_atoms": null, "isochoric_heat_capacity_J_per_K_mol_atoms": null}, "ground_state": {"method": "r²SCAN+rVV10", "program": "our DFT code", "energy_above_hull_meV_per_atom": 0, "magnetic_order": "none"}, "notes_on_the_results": {"notes": ["The imaginary modes weren't calculated again with more k-points, although too few can make one where the bands are steep.", "It isn't settled whether any mode is imaginary. The lowest calculated mode is 30i cm⁻¹ at Γ. It has 52% of its kinetic energy on Sn and 48% on Te.", "This metal's bands cross so steeply that the k-mesh of its ground state shows a gap. In our test on such a metal, KMo₃Se₃, a strongly imaginary mode vanished with three times the k-points along its chains, so only the highest frequency counts as a value.", "The sums over the modes don't count as values, since they need every mode to be real, which is in doubt. With every imaginary mode taken as a real one of the same size, the sums over the zone give a mean frequency of 78 cm⁻¹, a zero-point energy of 14.5 meV per atom, and at 298 K an entropy of 51.0 and a heat capacity of 24.6 J/(K·mol of atoms).", "It's calculated as a metal, without LO–TO splitting, so if the real crystal has a gap, the top of each band of modes may be too low.", "The remaining notes are on the crystal's structure and ground state.", "The ground state's bands, in r²SCAN+rVV10, touch or overlap only slightly, and that functional can close a real gap."]}, "run_times": {"this_property": ["Our DFT code, r²SCAN+rVV10 single point (2 atoms, 16×16×16 k-mesh): 9 s on 4 vCPUs (AMD EPYC).", "Our DFT code, r²SCAN+rVV10 single point, 11 runs: from 15 s (2 atoms, 16×16×16 k-mesh) to 60 s (8 atoms, 1,024 k-points) on 16 vCPUs (AMD EPYC), summing to 6.5 min.", "phonopy, phonon spectrum and thermal properties from given force constants (2 atoms): 2 s on 4 vCPUs (AMD EPYC).", "phonopy, phonon density of states from given force constants (2 atoms): 3 s on 4 vCPUs (AMD EPYC).", "phonopy, phonon dispersion from given force constants (2 atoms): 1 s on 4 vCPUs (Intel Xeon).", "Together these used 1.8 vCPU-hours."]}}